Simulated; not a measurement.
{"formula": "Cu2CoSn3S8", "space_group": "R-3m", "property": "orbital make-up of the electronic states", "method": {"name": "r²SCAN, with Löwdin's projections of the states", "program": "our DFT code", "known_error": "In our tests on 61 crystals, our DFT code and VASP agreed within 0.05 eV on a centre and 1 point on a share nine times in ten, but another choice of orbitals often changes a share by 10 to 60% of itself, and typically moves a centre by 0.1 eV, or by 0.3 for an early metal's d and 0.7 for a metal's p."}, "notes": ["Our DFT code projects the states on free atoms' orbitals, made orthogonal by Löwdin's method, and our own script averages over energy, so counts and shares are approximate.", "A shell's centre is the mean energy of the middle 80% of its filled states, over all its element's atoms, and its marks are the means around their 10% and 90% points. Its count includes its share of the bonds, so a formally empty shell has one too.", "Energies are from the Fermi level, and states are counted down to −12 eV, or −17 for Sn 5s, Sn 5p and S 3p. A shell may have gaps between its marks, so its centre is a mean and needn't be a level. Weight in a distant band can pull a mark far out, and the centre too.", "Densities of states are of both spins, and are converged to about 5%, except beside narrow peaks and in dips. Those at the Fermi level are averaged over about 0.1 eV, so beside a steep edge they take in its tail.", "The rest of the states lies in shells that aren't named, such as most elements' outer s, or in no orbital, as between the atoms. Most metals' empty p shells aren't projected on, so their neighbours' counts and shares take in part of that weight.", "These states are calculated without spin–orbit coupling, which would split Sn 5p.", "The remaining notes are on the crystal's structure and ground state.", "Without a U, r²SCAN can turn an insulating sulfide or selenide with moments into a metal, as r²SCAN did GaV₄S₈ in our tests, though most such metals had no gap in HSE06 either.", "r²SCAN can give a metal moments that are too large, or that the real one lacks, and can choose the wrong order."], "caution": "The crystal's structure or ground state is in some doubt; see the notes after the results.", "values": {"filled_shells": {"Cu 3d": {"electrons_per_atom": 9.7, "centre_eV": -2.32, "lower_mark_eV": -4.1, "upper_mark_eV": -1.2}, "Co 3d": {"electrons_per_atom": 7.7, "centre_eV": -1.77, "lower_mark_eV": -4.2, "upper_mark_eV": -0.7}, "Sn 5s": {"electrons_per_atom": 1.2, "centre_eV": -8.83, "lower_mark_eV": -15.0, "upper_mark_eV": -3.9}, "Sn 5p": {"electrons_per_atom": 2.0, "centre_eV": null, "lower_mark_eV": null, "upper_mark_eV": -2.9}, "S 3p": {"electrons_per_atom": 4.7, "centre_eV": -4.02, "lower_mark_eV": -6.8, "upper_mark_eV": -1.5}}, "states_at_the_fermi_level_per_eV_per_atom": 0.24, "mean_states_per_eV_per_atom_in_ranges_from_the_fermi_level": {"−1.5 to 0 eV": 0.56, "−0.3 to 0 eV": 0.12, "0 to 0.3 eV": 0.24, "0 to 1.5 eV": 0.25}, "shares_at_the_fermi_level_percent": {"S 3p": 48, "Co 3d": 36, "Cu 3d": 6, "Sn 5s": 2, "Sn 5p": 2, "the rest": 5}, "states_at_the_fermi_level_per_eV_per_atom_of_its_element": {"Cu 3d": 0.11, "Co 3d": 1.22, "Sn 5s": 0.028, "Sn 5p": 0.017, "S 3p": 0.2}}, "structure": {"cell": {"a": 7.297, "c": 17.676}, "sites": [["Cu", "6c", 0, 0, 0.3844], ["Co", "3a", 0, 0, 0], ["Sn", "9d", 0.5, 0, 0.5], ["S", "6c", 0, 0, 0.2519], ["S", "18h", 0.1548, 0.8452, 0.0791]], "relaxed_in": "r²SCAN", "starting_structure": "a calculated one from the Materials Project"}, "ground_state": {"method": "r²SCAN", "program": "our DFT code", "energy_above_hull_meV_per_atom": 2, "magnetic_order": "ferromagnetic"}, "notes_on_the_results": {"notes": ["Part of Sn 5p lies far down, among the s bands, which pull its lower mark down to −14.4 eV, and can pull its centre too, which comes out at −7.34 eV, so neither is given as a value.", "Within 1.5 eV of the Fermi level the density of states, per eV and atom and averaged over about 0.1 eV, is highest (1.19) at −1.45 eV. It stays above half of that from −2.43 to −0.78 eV, which reaches beyond those 1.5 eV. Within 1.5 eV of the Fermi level it is lowest (0.066) at +0.35 eV.", "The remaining notes are on the crystal's structure and ground state.", "The Co ions lie on a symmetry axis and, by a rough count from the net moment, may have their d level partly filled. Uniform strains that split it led to no clearly lower state, but no run started from a Jahn–Teller distortion that alternates from ion to ion. So r²SCAN could have missed a gap that needs such a distortion, or an order of the orbitals or charges."]}, "run_times": {"this_property": ["Our DFT code, r²SCAN single point with density of states (14 atoms, 6×6×6 k-mesh, 11×11×11 k-mesh for the density of states, spin-polarised): 56 s on 16 vCPUs (AMD EPYC)."]}}